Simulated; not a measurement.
{"formula": "Mn4GeSiC2", "space_group": "P-6m2", "property": "relaxed structure and formation energy", "method": {"name": "r²SCAN", "program": "dft", "known_error": "On magnetic metals in our tests, it missed measured formation enthalpies by 0.08 eV per atom and volumes by 2% on average. Its competing phases and elements may have used any of our builds. Put on one zero, their energies agreed within 0.13 meV per atom in nine of ten, but about one magnetic run in fifty ended in another state."}, "notes": ["A learned potential took the relaxation's first steps, and DFT finished it. No distortion of lower symmetry was looked for, except any that an order of spins or orbitals brings, so the crystal may be unstable against one.", "The hull is built from a list of measured and predicted phases of these elements, in the same method. Most of those were relaxed by a learned potential and then loosely by DFT, which in a few left the potential's cell as it was.", "In our tests the cohesive energies of 22 transition metals missed by 0.4 eV per atom on average, and a compound carries its elements' errors in proportion.", "A label such as Mn1 counts that element's sites, in the structure's order.", "Our list of phases has no other structure of this formula, so none was compared.", "r²SCAN can give a metal moments that are too large, or that the real one lacks, and can choose the wrong order."], "caution": "Some of these results are doubtful; see the notes after them.", "values": {"formation_energy_eV_per_atom": -0.097, "energy_above_hull_meV_per_atom": 105, "cohesive_energy_eV_per_atom": 4.68, "band_gap_eV": 0.0, "states_at_fermi_level_per_eV_per_atom": 0.08, "unenhanced_sommerfeld_coefficient_mJ_per_K2_per_mol_of_atoms": 0.18, "density_g_per_cm3": 6.56, "volume_Å3_per_atom": 10.91, "magnetic_order": "antiferromagnetic", "kind_of_order_is_decided_in_this_method": true, "net_moment_μB_per_formula_unit": 0.0, "dimensions_of_bonding": 3, "is_polar": false, "nearest_neighbours_Å": {"Mn–C": 1.98, "Mn–Si": 2.51, "Mn–Ge": 2.58}, "neighbours": {"Mn1": "3 C at 1.99 Å, 3 Si at 2.51 Å and 9 Mn (3 at 2.69 and 6 at 2.92 Å)", "Mn2": "3 C at 1.98 Å, 3 Ge at 2.58 Å and 9 Mn (3 at 2.69 and 6 at 2.92 Å)", "Ge": "6 Mn at 2.58 Å and 6 Ge at 2.92 Å [anticuboctahedron]", "Si": "6 Mn at 2.51 Å and 6 Si at 2.92 Å [distorted anticuboctahedron]", "C": "6 Mn (3 at 1.98 and 3 at 1.99 Å) [CMn₆ octahedron, angles 85 to 95°]"}, "lowest_mixture_of_other_formulas": [{"formula": "Mn5Si3", "space_group": "P6_3/mcm", "share_of_atoms": 0.333, "formation_energy_eV_per_atom": -0.378, "structure_is_from": "the Materials Project"}, {"formula": "Mn3GeC", "space_group": "Cmcm", "share_of_atoms": 0.312, "formation_energy_eV_per_atom": -0.142, "structure_is_by_analogy": true}, {"formula": "C", "share_of_atoms": 0.188}, {"formula": "Mn5Ge3", "space_group": "P6_3/mcm", "share_of_atoms": 0.167, "formation_energy_eV_per_atom": -0.193, "structure_is_from": "the Materials Project"}], "energy_above_that_mixture_meV_per_atom": 105}, "structure": {"cell": {"a": 2.922, "c": 11.799}, "sites": [["Mn", "2g", 0, 0, 0.3423], ["Mn", "2h", "1/3", "2/3", 0.165], ["Ge", "1a", 0, 0, 0], ["Si", "1d", "1/3", "2/3", 0.5], ["C", "2i", "2/3", "1/3", 0.2525]], "relaxed_in": "r²SCAN", "before_relaxation": {"source": "a calculated one from the Open Quantum Materials Database", "space_group": "P-6m2", "cell": {"a": 2.924, "c": 11.68}, "sites": [["Mn", "2g", 0, 0, 0.3449], ["Mn", "2h", "1/3", "2/3", 0.1664], ["Ge", "1a", 0, 0, 0], ["Si", "1d", "1/3", "2/3", 0.5], ["C", "2i", "2/3", "1/3", 0.2541]]}}, "notes_on_the_results": {"notes": ["The states at the Fermi level are averaged over about 0.1 eV. Its bands overlap so little that this average may be what gives it most of them, so they and the Sommerfeld coefficient are only rough.", "Through its 3 C, each Mn shares edges with 3 Mn, and corners with 9 Mn (Mn–C–Mn 94 to 179°). That count leaves out Ge and Si.", "The formation energy is relative to antiferromagnetic δ-Mn (lower in r²SCAN than its usual form), diamond Ge, diamond Si and graphite.", "The Mn₃GeC in the mixture lies 27 meV per atom below a measured form, which is in space group I4/mcm (COD 1534293).", "It has no gap, as the valence and conduction bands overlap, by at least 0.10 eV."]}, "run_times": {"relaxation_and_ground_state": ["The learned potential PET-OMat, first guess at the structure, which DFT may not use (8 atoms): 7 s on 4 vCPUs (AMD EPYC).", "r²SCAN single point, 19 runs: from 8 s (8 atoms, 676 k-points, light settings) to 30 s (8 atoms, 1,445 k-points, spin-polarised) on 4 vCPUs (AMD EPYC), summing to 5.7 min.", "r²SCAN single point, 10 runs (spin-polarised): from 12 s to 16 s (both of those: 16 atoms, 392 k-points, light settings) on 16 vCPUs (AMD EPYC), summing to 2.3 min.", "r²SCAN relaxation, 7 runs (spin-polarised): from 11 s (8 atoms, 676 k-points, 6 steps) to 35 s (16 atoms, 240 k-points, 6 steps) on 16 vCPUs (AMD EPYC), summing to 2.5 min.", "r²SCAN single point with band energies, 3 runs (8 atoms, 1,445 k-points, spin-polarised): from 14 s (bands at 22 k-points) to 34 s (bands at 1,044 k-points) on 16 vCPUs (AMD EPYC), summing to 68 s.", "Together these used 2.0 vCPU-hours."]}}